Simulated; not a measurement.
{"formula": "YAgZn4", "space_group": "P6/mmm", "property": "optical response and colour of a metal", "method": {"name": "r²SCAN", "program": "dft", "known_error": "In our tests on 21 metals, its reflectance near 633 nm missed the measured one by 4 percentage points in the median, but by 19 to 28 in copper, TiN and AuAl₂, and in an earlier test by 38 in VN."}, "notes": ["The spectrum is that of independent particles, without local fields or spin–orbit coupling. The free electrons' damping isn't calculated, but taken as 0.1 eV. The transitions between bands are smeared by 0.1 eV, and their lifetimes, which would smooth peaks and dips, are left out.", "A reflectance is a flat surface's at normal incidence, and the colour is that of its mirror reflection in daylight. They and ε are means over polarisations. The film is free-standing and has that mean ε, and the sunlight is AM1.5G. The sphere is far smaller than the wavelength, and a value for a range is a mean over photon energy. The dip is the lowest clear local minimum from 390 to 750 nm, and its place is only rough.", "The lowest plasmon is taken as the first energy at which ε₁ rises through zero with an ε₂ under 2, or under 5 if that zero is sharp. The strongest peak of energy loss can lie far higher. Over 8 eV ε₁ often grazes zero, so the plasmon can be many eV wide, and another zero could have counted. Its energy hasn't been tested against measurement."], "structure": {"cell": {"a": 4.321, "c": 6.511}, "sites": [["Y", "1a", 0, 0, 0], ["Ag", "1b", 0, 0, 0.5], ["Zn", "4h", "1/3", "2/3", 0.2856]], "relaxed_in": "r²SCAN", "starting_structure": "a calculated one from the Alexandria database"}, "values": {"unscreened_plasma_energy_of_free_electrons_eV": 5.88, "least_unscreened_plasma_energy_over_polarisations_eV": 5.52, "polarisation_of_plasmon_and_onset": "none, as they are those of the mean ε", "lowest_plasmon_eV": 12.73, "interband_onset_eV": null, "reflectance_percent": {"450 nm": 47, "550 nm": 68, "633 nm": 76, "650 nm": 77}, "permittivity_at_633_nm": {"ε1": -16, "ε2": 11}, "dip_in_reflectance": {"wavelength_nm": 480, "reflectance_percent": 44}, "interband_ε2": {"0.5 eV": 84, "0.75 eV": 55, "1 eV": 37, "1.25 eV": 28, "1.5 eV": 23, "2 eV": 9.5, "3 eV": 11, "5 eV": 7.2}, "plasmonic_quality_−ε1/ε2_at_633_nm": 1.4, "colour_CIELAB": {"L*": 85, "a*": 6, "b*": 18, "C*": 19}, "sunlight_absorbed_by_an_opaque_piece_percent": 30, "daylight_through_a_10_nm_film_percent": 43, "width_of_hyperbolic_range_eV": 0.0, "absorption_of_a_small_sphere_in_water_um2_per_um3": {"400 to 700 nm": 24, "700 to 1350 nm": 3.5}, "mean_interband_ε2_from_800_to_2500_nm": 42}, "ground_state": {"method": "r²SCAN", "program": "dft", "energy_above_hull_meV_per_atom": 46, "magnetic_order": "none"}, "notes_on_the_results": {"notes": ["The free electrons' plasma energy is 5.88 eV (6.0 across c and 5.5 along c). The mean ε₁ first rises through zero at 2.68 eV, but with an ε₂ of 8.0 that is too damped to count as a plasmon. The lowest zero that is sharp, or has little loss, is the plasmon at 12.73 eV.", "Up to 8 eV, the mean ε₂ of the transitions between bands has a local peak of 11 at 3.2 eV. It is already over 1 at 0.3 eV, the lowest energy that is looked at, so no onset is given. A clear window, in which it stays under 1 just above the plasmon, is looked for only where the plasmon lies under 5 eV.", "At 633 nm, depending on the polarisation, it reflects 74% across c and 81% along c, a contrast of 7 points.", "Between 0.5 and 5 eV, a small sphere of it in water absorbs with its most prominent peak at 2.36 eV, where its cross-section for each volume is 39 μm² per μm³ and ε is −3.3 + 5.0i for the polarisation that absorbs most. By 5 eV that cross-section has risen further, to 69. The sphere's plasmon needs ε₁ near −3.5 and a small ε₂.", "From 2.48 eV to 3.23 eV, ε₁ is negative for one polarisation and positive for another, and that is the widest of several such stretches. But to count as hyperbolic it has to be larger in size than ε₂ in both, and no such range is 0.05 eV wide. Within that stretch it comes nearest at 2.64 eV, where ε is 3.4 + 8.2i across c and −7.9 + 6.0i along c."]}, "run_times": {"this_property": ["r²SCAN single point with independent-particle optics (6 atoms, 700 k-points, 78 bands, k·p interpolation between the k-points): 33 s on 4 vCPUs (AMD EPYC)."]}}